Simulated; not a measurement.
{"formula": "Pb4IF7", "space_group": "Cmcm", "property": "large polarons", "method": {"name": "r²SCAN, by Fröhlich's model and Feynman's solution of it, from the band masses, the Born charges and the vibrations at Γ", "program": "dft", "known_error": "In our tests on six simple semiconductors and halides, the electrons' coupling lay within 20% of the value that follows from measurements in five (listed by Devreese, arXiv:cond-mat/0004497) and was half of it in CuCl (whose measured phonon we took from memory), and holes, edges of d or f bands and compounds of Pb, Bi or Po weren't tested."}, "notes": ["The values leave out spin–orbit coupling.", "The remaining notes are on the crystal's structure and ground state.", "Without spin–orbit coupling, the gap in r²SCAN of a halide of Tl or Pb is typically about 10% too narrow.", "With spin–orbit coupling a gap in r²SCAN is usually too narrow, so it needn't be nearer the real one than the gap without."], "caution": "Some of these results are doubtful; see the notes after them.", "structure": {"cell": {"a": 6.093, "b": 24.964, "c": 6.018}, "sites": [["Pb", "4c", 0, 0.0465, 0.25], ["Pb", "4c", 0, 0.4414, 0.25], ["Pb", "4c", 0, 0.6737, 0.25], ["Pb", "4c", 0, 0.848, 0.25], ["I", "4c", 0, 0.2502, 0.25], ["F", "4c", 0, 0.9387, 0.25], ["F", "8e", 0.2744, 0, 0], ["F", "16h", 0.2327, 0.3795, 0.5197]], "relaxed_in": "r²SCAN", "starting_structure": "a calculated one from the Materials Project"}, "values": {"electron_frohlich_coupling": null, "electron_polaron_binding_meV": null, "electron_polaron_mass_m_e": null, "hole_frohlich_coupling": null, "hole_polaron_binding_meV": null, "hole_polaron_mass_m_e": null, "mean_longitudinal_polar_phonon_meV": null}, "ground_state": {"method": "r²SCAN", "program": "dft", "energy_above_hull_meV_per_atom": 2, "magnetic_order": "none"}, "notes_on_the_results": {"notes": ["A vibration at Γ is imaginary, at 35i cm⁻¹, so the crystal would distort. That vibration's kinetic energy is 79% Pb and 17% F. The model can't be solved with that vibration. ε∞, which doesn't depend on the vibrations, is 3.98."]}, "run_times": {"this_property": ["r²SCAN DFPT Γ-point phonons, permittivity and Born charges with their ground state (24 atoms, 20 k-points, further k-points of its own for the field's response): 2.2 min on 4 vCPUs (AMD EPYC 9R45).", "r²SCAN single point with band energies, 2 runs (24 atoms, 20 k-points): 29 s (bands at 91 k-points) and 30 s (bands at 56 k-points) on 16 vCPUs (Intel Xeon).", "Together these used 25 vCPU-minutes."]}}